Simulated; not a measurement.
{"formula": "C12H16CoN2O8", "space_group": "Imm2", "property": "band gap and magnetic moments under pressure", "method": {"name": "r²SCAN+rVV10, from cells of slightly less and more volume with the shape and atoms relaxed, at 0 K", "program": "dft", "known_error": "In our tests of r²SCAN on nine mostly stiff crystals without moments, the gap's dE/d ln V was on average 1.0 eV from the measured one and its dE/dP 7 meV per GPa, though a soft crystal's error per GPa can be many times that, and those tests say nothing of a magnet's slopes."}, "notes": ["Its molecules, chains or layers are only weakly bound to one another, so the modulus, and any slope per GPa, is rough.", "The remaining notes are on the crystal's structure and ground state.", "Without a U, the gap in r²SCAN+rVV10 of a compound with moments on an open d shell can be several times too narrow.", "r²SCAN+rVV10 can choose the wrong magnetic order, or give one to a crystal that really has none."], "caution": "Some of these results are doubtful; see the notes after them.", "structure": {"cell": {"a": 9.365, "b": 10.174, "c": 7.109}, "sites": [["N", "2a", 0, 0, -0.012], ["N", "2a", 0, 0, 0.381], ["H", "4c", 0.2205, 0, 0.0072], ["H", "4c", 0.2215, 0, 0.3593], ["H", "4d", 0, 0.2572, 0.3971], ["H", "4d", 0, 0.3777, 0.695], ["H", "8e", 0.1454, 0.2106, 0.7952], ["H", "8e", 0.2378, 0.1594, 0.6172], ["Co", "2a", 0, 0, 0.6846], ["C", "4c", 0.1217, 0, 0.0866], ["C", "4c", 0.1219, 0, 0.2818], ["C", "4d", 0, 0.3509, 0.0479], ["C", "4d", 0, 0.3637, 0.3955], ["C", "4d", 0, 0.4313, 0.2251], ["C", "4d", 0, 0.4318, 0.5644], ["O", "8e", 0.1192, 0.3181, 0.9801], ["O", "8e", 0.1518, 0.1443, 0.6949]], "relaxed_in": "r²SCAN+rVV10", "starting_structure": "a measured one from the Crystallography Open Database"}, "values": {"gap_slope_with_pressure_meV_per_GPa": -81.1, "gap_slope_with_log_volume_eV": 2.58, "least_direct_gap_slope_with_log_volume_eV": 2.54, "log_moment_slope_with_log_volume": -0.17, "hydrostatic_bulk_modulus_GPa": 31.8}, "ground_state": {"method": "r²SCAN+rVV10", "program": "dft", "energy_above_hull_meV_per_atom": 151, "band_gap_eV": 1.69, "magnetic_order": "antiferromagnetic"}, "notes_on_the_results": {"notes": ["With 2% less and more volume (steps of 0.02 in ln V), and the shape and atoms relaxed, in the same magnetic order, the pressure changes by +0.68 and −0.60 GPa, which is a bulk modulus of 31.8 GPa. Each 1% of volume changes a by 0.31%, b by 0.61% and c by 0.08%.", "The r²SCAN+rVV10 gap changes by −51 meV when squeezed and by +52 meV when stretched, so dE/d ln V is 2.58 eV and dE/dP is −81.1 meV per GPa.", "The least direct gap changes by −50 meV when squeezed and by +51 meV when stretched, so its dE/d ln V is 2.54 eV and its dE/dP is −79.7 meV per GPa.", "The integral of the spin density's size, which is 0.08 μB per atom, changes by +0.35% when squeezed and by −0.32% when stretched, so d ln m/d ln V is −0.17.", "Its elastic constants didn't settle whether the structure is mechanically stable, and these results are for it with its symmetry kept.", "The remaining notes are on the crystal's structure and ground state.", "In its magnetic order, a distortion strains the crystal by up to 0.4% and shifts atoms by up to 0.01 Å, which is averaged out in the structure that is given."]}, "run_times": {"this_property": ["r²SCAN+rVV10 relaxation in a fixed cell, 7 runs (78 atoms, 64 k-points, spin-polarised): from 2.3 min (2 steps) to 4.8 min (7 steps) on 16 vCPUs (AMD EPYC), summing to 25 min.", "r²SCAN+rVV10 single point with band energies, 3 runs (78 atoms, 64 k-points, bands at 40 k-points, spin-polarised): 2.2 to 3.5 min each on 16 vCPUs (AMD EPYC), summing to 8.4 min.", "Together these used 9.0 vCPU-hours."]}}